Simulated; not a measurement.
{"formula": "Mg2Ni2Al3", "space_group": "C2/m", "property": "orbital make-up of the electronic states", "method": {"name": "r²SCAN, with Löwdin's projections of the states", "program": "our DFT code", "known_error": "In our tests on 61 crystals, our DFT code and VASP agreed within 0.05 eV on a centre and 1 point on a share nine times in ten, but another choice of orbitals often changes a share by 10 to 60% of itself, and typically moves a centre by 0.1 eV, or by 0.3 for an early metal's d and 0.7 for a metal's p."}, "notes": ["Our DFT code projects the states on free atoms' orbitals, made orthogonal by Löwdin's method, and our own script averages over energy, so counts and shares are approximate.", "A shell's centre is the mean energy of the middle 80% of its filled states, over all its element's atoms, and its marks are the means around their 10% and 90% points. Its count includes its share of the bonds, so a formally empty shell has one too.", "Energies are from the Fermi level, and states are counted down to −12 eV, or −17 for Al 3p. A shell may have gaps between its marks, so its centre is a mean and needn't be a level. Weight in a distant band can pull a mark far out, and the centre too.", "Densities of states are of both spins, and are converged to about 5%, except beside narrow peaks and in dips. Those at the Fermi level are averaged over about 0.1 eV, so beside a steep edge they take in its tail.", "The rest of the states lies in shells that aren't named, such as most elements' outer s, or in no orbital, as between the atoms. Most metals' empty p shells aren't projected on, so their neighbours' counts and shares take in part of that weight."], "values": {"filled_shells": {"Ni 3d": {"electrons_per_atom": 9.0, "centre_eV": -2.19, "lower_mark_eV": -3.4, "upper_mark_eV": -1.2}, "Al 3p": {"electrons_per_atom": 2.7, "centre_eV": -3.5, "lower_mark_eV": -7.0, "upper_mark_eV": -0.8}}, "states_at_the_fermi_level_per_eV_per_atom": 0.28, "mean_states_per_eV_per_atom_in_ranges_from_the_fermi_level": {"−1.5 to 0 eV": 0.5, "−0.3 to 0 eV": 0.26, "0 to 0.3 eV": 0.28, "0 to 1.5 eV": 0.29}, "shares_at_the_fermi_level_percent": {"Al 3p": 44, "Ni 3d": 26, "the rest": 30}, "states_at_the_fermi_level_per_eV_per_atom_of_its_element": {"Ni 3d": 0.25, "Al 3p": 0.29}}, "structure": {"cell": {"a": 9.216, "b": 3.909, "c": 6.552, "beta": 113.85}, "sites": [["Mg", "4i", 0.3495, 0, 0.2074], ["Ni", "4i", 0.3725, 0, 0.7992], ["Al", "2a", 0, 0, 0], ["Al", "4i", 0.1398, 0, 0.4463]], "relaxed_in": "r²SCAN", "starting_structure": "a calculated one from the Alexandria database"}, "ground_state": {"method": "r²SCAN", "program": "our DFT code", "energy_above_hull_meV_per_atom": 67, "magnetic_order": "none"}, "notes_on_the_results": {"notes": ["Within 1.5 eV of the Fermi level the density of states, per eV and atom and averaged over about 0.1 eV, is highest (0.96) at the lower end of that range. Within 1.5 eV of the Fermi level it is lowest (0.24) at +0.55 eV."]}, "run_times": {"this_property": ["Our DFT code, r²SCAN single point with density of states (7 atoms, 600 k-points, 3,971-point k-mesh for the density of states): 23 s on 16 vCPUs (AMD EPYC)."]}}